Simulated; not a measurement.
{"formula": "MnIrZnGa", "space_group": "F-43m", "property": "plasma frequency and Fermi velocity", "method": {"name": "r²SCAN", "program": "The DFT code and BoltzTraP2 26.3.1", "known_error": "In our tests on 28 metals, its plasma frequencies missed the measured ones by 13% in the median and were mostly too high, most of all in the magnets Fe and FeSn, at 1.7 and 2.6 times the measured."}, "notes": ["BoltzTraP2 interpolated the bands from 120 irreducible k-points. The sums over the Fermi surface are at 300 K, without spin–orbit coupling. The plasma frequency is Drude's, unscreened. All electrons are taken to have one mean free path λ, which isn't calculated. Correlations that make electrons heavier are left out.", "These are the figures of the magnetic order that is given, and can change much with that order.", "The remaining notes are on the crystal's structure and ground state.", "r²SCAN can give a metal moments that are too large, or that the real one lacks, and can choose the wrong order."], "values": {"plasma_frequency_eV": 6.21, "rms_fermi_velocity_1e5_m_per_s": 8.23, "resistivity_times_mean_free_path_1e-16_ohm_m2": 11.1, "spin_polarisation_of_current_percent": 42}, "structure": {"cell": {"a": 6.052}, "sites": [["Mn", "4a", 0, 0, 0], ["Ir", "4b", 0.5, 0.5, 0.5], ["Zn", "4c", 0.25, 0.25, 0.25], ["Ga", "4d", 0.75, 0.75, 0.75]], "relaxed_in": "r²SCAN", "starting_structure": "a calculated one from the Open Quantum Materials Database"}, "ground_state": {"method": "r²SCAN", "program": "dft", "energy_above_hull_meV_per_atom": 24, "magnetic_order": "ferromagnetic"}, "notes_on_the_results": {"notes": ["The mean plasma frequency is 5.24 eV for the majority spin and 3.34 eV for the minority spin, which add in squares. In these sums the two spins have 0.18 and 0.12 states per eV and atom, with root-mean-square velocities of 9.05 and 6.90 × 10⁵ m/s. With one relaxation time, the current's spin polarisation is 42%, in favour of the majority spin."]}, "run_times": {"this_property": ["r²SCAN single point with band energies, 3 runs (4 atoms, 16×16×16 k-mesh, spin-polarised): from 30 s (bands at 56 k-points) to 74 s (bands at 320 k-points) on 4 vCPUs (Intel Xeon), summing to 2.4 min.", "BoltzTraP2, band interpolation and Boltzmann transport, 2 runs (4 atoms, 7 bands): 10 s (120 irreducible k-points) and 12 s (56 irreducible k-points) on 4 vCPUs.", "Together these used 11 vCPU-minutes."]}}